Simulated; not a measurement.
{"formula": "Cs8Fe2O7", "space_group": "P2_1/c", "property": "orbital make-up of the electronic states", "method": {"name": "r²SCAN+U (U = 2.5 eV on Fe), with Löwdin's projections of the states", "program": "our DFT code", "known_error": "In our tests on eleven compounds of Cr to Ni, VASP's U, which acts on other orbitals than our DFT code's, gave the d states 1 to 9 points more of the valence edge, in one made the lowest empty state another band's, and moved the d states' centre up by up to 0.4 eV and the anion's p down by up to 0.6 in the five where those were compared, while another choice of orbitals often changes a share by 10 to 60% of itself."}, "notes": ["Our DFT code projects the states on free atoms' orbitals, made orthogonal by Löwdin's method, and our own script averages over energy, so counts and shares are approximate.", "A shell's centre is the mean energy of the middle 80% of its filled states, over all its element's atoms, and its marks are the means around their 10% and 90% points. Its count includes its share of the bonds, so a formally empty shell has one too.", "What a shell has below the lowest energy that is counted, as in the 2s bands of N, O and F, is left out, so its count can be short.", "Energies are from the valence-band top, and states are counted down to −12 eV, or −17 for Cs 5p. A shell may have gaps between its marks, so its centre is a mean and needn't be a level. Weight in a distant band can pull a mark far out, and the centre too.", "The U lowers the filled states of the shell that it acts on and raises the empty ones, so these figures depend on its size.", "The shares of the highest filled and the lowest empty state are means over any states that are degenerate with them. Those within 0.3 eV can differ, since a flatter band nearby can outweigh that state.", "The empty d shell of Cs isn't projected on, so the other atoms' shares take in part of that weight.", "These states are calculated without spin–orbit coupling, which would split Cs 5p.", "The remaining notes are on the crystal's structure and ground state.", "In our tests on oxides, the gap in r²SCAN with a U missed measured ones by 0.5 eV on average, and was about as often too wide as too narrow.", "r²SCAN+U can choose the wrong magnetic order, or give one to a crystal that really has none."], "caution": "Some of these results are doubtful; see the notes after them.", "structure": {"cell": {"a": 7.4, "b": 17.992, "c": 7.223, "beta": 119.13}, "sites": [["Cs", "4e", 0.2172, 0.1923, 0.7628], ["Cs", "4e", 0.2298, 0.5074, 0.2674], ["Cs", "4e", 0.246, 0.7142, 0.2905], ["Cs", "4e", 0.3627, 0.0837, 0.3555], ["Fe", "4e", 0.1371, 0.594, 0.6367], ["O", "2a", 0, 0, 0], ["O", "4e", 0.0296, 0.1729, 0.0419], ["O", "4e", 0.1496, 0.6047, 0.904], ["O", "4e", 0.4033, 0.5974, 0.6613]], "relaxed_in": "r²SCAN+U (U = 2.5 eV on Fe)", "starting_structure": "a calculated one from the Materials Project"}, "values": {"filled_shells": {"Cs 5p": {"electrons_per_atom": 5.9, "centre_eV": -8.67, "lower_mark_eV": -9.6, "upper_mark_eV": -7.9}, "Fe 3d": {"electrons_per_atom": 5.8, "centre_eV": -4.59, "lower_mark_eV": -5.6, "upper_mark_eV": -0.9}, "O 2p": {"electrons_per_atom": 5.3, "centre_eV": -1.43, "lower_mark_eV": -3.5, "upper_mark_eV": -0.4}}, "shares_within_0.3_eV_of_the_valence_band_top_percent": {"O 2p": 79, "Fe 3d": 15, "the rest": 7}, "shares_within_0.3_eV_of_the_conduction_band_bottom_percent": {"O 2p": 2, "Fe 3d": 2, "the rest": 95}, "shares_of_the_highest_filled_state_percent": {"O 2p": 80, "Fe 3d": 14, "the rest": 6}, "shares_of_the_lowest_empty_state_percent": {"O 2p": 1, "Fe 3d": 1, "the rest": 99}}, "ground_state": {"method": "r²SCAN+U", "program": "our DFT code", "energy_above_hull_meV_per_atom": 0, "magnetic_order": "antiferromagnetic"}, "notes_on_the_results": {"notes": ["The highest energy at which Cs 5p holds most of the states is −7.60 eV, and the next band begins 1.90 eV above that.", "The rest of the states lies in shells that aren't named, such as most elements' outer s, or in no orbital, as between the atoms. At the conduction-band bottom it is so large that the named shells are a poor description. Most metals' empty p shells aren't projected on, so their neighbours' counts and shares take in part of that weight."]}, "run_times": {"this_property": ["Our DFT code, r²SCAN+U single point with density of states (34 atoms, 48 k-points, 324-point k-mesh for the density of states, spin-polarised): 15 min on 16 vCPUs (AMD EPYC)."]}}